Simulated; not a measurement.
{"material": "amorphous SiO₂/largely crystalline HfO₂ with an oxide layer of 75% Li and 25% Ca", "family": "dipole layers between amorphous silica and largely crystalline hafnia", "design": {"dopant": "Li", "codopant": "Ca", "share": 25}, "added_cations_1e14_per_cm2": {"Ca": 1.81, "Li": 5.44}, "method": "Learned potentials made this structure. NEP89 quenched the two films, and PET-MAD relaxed them, and then, with every mass set to 25 u, melted the middle of the stack at 5000 K, held it at 3200 K for 4.5 ps, cooled it to 1400 K in 9 ps and then to 100 K, and relaxed it. r²SCAN at 500 eV (PAW, Γ point, dipole correction) then relaxed it for up to 12 steps, towards 0.12 eV/Å. Atoms tagged 0 stayed where the potentials put them, and those tagged 2 moved as one body. The undoped stacks' and crystalline oxides' values were calculated beforehand in the DFT code, with the same PAW files. A threshold shift is the vacuum step of a blank, which is the same stack with a layer of HfO₂, less this stack's.", "check_against_measurements": "This method missed its check: for six elements, differences between mean shifts were 0.32 V off, where 0.25 was allowed and predicting no change gives 0.44. That supports a large change's direction, and not its size. The other quantities are unchecked. No measured shift was compared for Ca. No measured shift was compared for Li.", "limits": "There is no silicon channel, gate metal or fixed charge, and the layer was put at the interface by hand. The potentials have no explicit long-range electrostatics. PET-MAD's energies favour large dipoles more than r²SCAN's do, so it probably exaggerates differences between layers. The slab's free faces can set its gap. The melt's height is fixed by an assumed volume for each oxide, which the added thickness mostly repeats.", "note": "This is one small glass. Its step scatters from glass to glass by 0.6 to 1.2 V, depending on the layer, so only the mean of many is a prediction. A state's shares are as the DFT code divides it among the atoms, and another division would give other shares.", "zero_of_the_shifts": "The blank only adds HfO₂ to HfO₂, which should shift nothing, yet its vacuum step lies 0.26 ± 0.05 V from that of the stack with no layer, for an unknown cause. So the zero of these shifts is unsure by about that much, and those from the blank were mostly more negative than the measured ones.", "threshold_shift_of_all_cells_V": {"mean": -0.872, "standard_error": 0.086, "cells": 127, "mean_from_the_stack_with_no_layer": -0.613}, "r2SCAN": {"vacuum_step_hafnia_less_silica_eV": -0.881, "slab_gap_eV": 3.972, "highest_filled_state_shares": {"O": 0.95, "Si": 0.01, "Hf": 0.0, "Li": 0.01, "Ca": 0.01}, "lowest_empty_state_shares": {"O": 0.4, "Si": 0.0, "Hf": 0.6, "Li": 0.0, "Ca": 0.0}, "threshold_shift_V": -0.21, "largest_force_left_eV_per_angstrom": 0.059, "dopants": {"Ca": {"effective_coordination_number": 4.54, "oxygen_bond_angstrom": 2.339, "share_of_its_oxygens_on_Si": 1.0, "share_of_its_oxygens_on_Hf": 0.27}, "Li": {"effective_coordination_number": 3.06, "oxygen_bond_angstrom": 1.949, "share_of_its_oxygens_on_Si": 0.53, "share_of_its_oxygens_on_Hf": 0.53}}, "Si_O_Si_bridges": 40, "oxygens_on_one_Si": 15, "O_O_bonds": 0}, "structure_from_the_learned_potentials": {"cell_angstrom": [10.5, 10.5, 28.0], "elements": "O O O Si O O Si Si O O O O O O Si O O Si Si O O O Si O O Si Si Si Si O O O Si Si O O O O O O O O O Si O Si O O O O O O Si Si Si O Si O Si O Si O O Si O Si Si O O O O O O O Hf Hf O O O Hf O O O Hf O Hf Hf O O O O Hf O Hf O O Hf O Hf O Hf O O Hf O Hf O O O O O O Hf O O O O Hf Hf Hf O O O O O Hf O Hf O O O Hf Hf Hf O O Hf O Hf O O O O O O Li Li Ca Ca Li Li Li O O O Li O", "tags": "0101010001001100011110011111000000101000011100110011001110000000111100112121111221111222211111112111122221221222211122112221111212112112212211211111111111111", "positions_angstrom": [[1.491, 1.993, 8.892], [3.842, 0.907, 13.07], [9.067, 2.102, 5.386], [0.318, 6.577, 13.703], [9.126, 8.83, 7.543], [7.935, 7.895, 11.314], [10.117, 4.784, 8.267], [3.852, 3.66, 6.555], [1.049, 8.034, 7.61], [2.896, 7.638, 10.384], [8.272, 7.332, 5.543], [5.706, 0.946, 8.113], [7.129, 2.203, 9.739], [0.36, 10.077, 9.27], [5.2, 6.271, 7.169], [8.322, 10.027, 5.348], [3.523, 3.583, 8.115], [0.215, 0.4, 10.688], [0.916, 3.778, 13.497], [10.341, 3.466, 12.368], [6.251, 9.651, 12.151], [2.605, 4.09, 5.642], [10.39, 8.672, 8.546], [1.461, 0.624, 11.752], [0.404, 3.711, 14.996], [6.727, 3.14, 10.984], [6.728, 8.972, 10.786], [9.656, 3.328, 10.943], [1.323, 4.971, 6.017], [8.034, 4.657, 5.74], [4.728, 7.453, 6.163], [4.507, 6.543, 8.617], [7.152, 0.854, 8.864], [3.943, 8.838, 6.459], [0.075, 7.427, 12.279], [4.949, 4.838, 6.465], [10.184, 4.464, 9.858], [9.481, 3.463, 7.563], [6.614, 1.457, 5.667], [8.233, 0.871, 7.645], [0.058, 4.29, 5.277], [7.413, 10.057, 9.784], [2.083, 2.662, 13.288], [4.004, 7.958, 9.342], [1.112, 4.947, 7.645], [1.286, 8.006, 5.998], [9.809, 1.771, 10.53], [2.758, 3.972, 10.518], [4.82, 10.1, 6.032], [6.773, 6.34, 7.43], [8.152, 3.864, 11.332], [10.071, 7.7, 9.817], [9.26, 3.594, 5.946], [5.319, 1.043, 6.522], [2.434, 3.142, 9.22], [2.601, 8.848, 17.071], [2.211, 0.992, 13.19], [9.29, 6.03, 7.628], [9.034, 8.709, 5.919], [0.013, 8.662, 5.269], [8.076, 6.075, 6.546], [2.578, 8.879, 5.609], [1.52, 6.485, 5.52], [8.101, 0.973, 6.022], [5.464, 8.379, 10.011], [9.572, 8.237, 11.279], [5.438, 5.266, 14.94], [9.753, 9.818, 11.519], [3.565, 8.89, 8.038], [4.25, 2.17, 6.126], [1.733, 0.235, 14.52], [6.245, 2.204, 12.239], [6.86, 5.428, 22.024], [5.245, 2.17, 16.526], [4.147, 5.665, 22.124], [4.228, 9.221, 18.272], [10.379, 1.184, 16.504], [2.746, 0.582, 18.379], [10.496, 5.634, 16.814], [4.264, 1.762, 22.164], [8.171, 0.313, 22.166], [5.155, 3.743, 18.616], [10.221, 3.561, 18.061], [9.513, 9.079, 18.436], [5.632, 4.277, 10.857], [6.929, 7.355, 21.338], [1.365, 3.621, 20.555], [5.226, 7.378, 22.557], [10.445, 3.545, 22.143], [7.859, 5.505, 17.009], [4.847, 7.334, 18.145], [1.286, 3.933, 16.795], [6.007, 6.718, 14.52], [1.564, 0.152, 16.564], [8.274, 1.304, 19.805], [2.453, 2.253, 16.51], [9.522, 9.135, 21.959], [2.256, 6.644, 18.976], [3.931, 5.6, 18.293], [7.834, 2.209, 17.03], [9.435, 1.724, 18.162], [7.988, 8.113, 22.731], [8.274, 6.238, 20.193], [9.138, 5.165, 21.718], [5.655, 2.012, 20.731], [3.869, 2.189, 17.981], [2.678, 2.172, 21.082], [4.858, 5.452, 20.309], [0.258, 10.472, 18.85], [2.293, 5.078, 21.561], [2.942, 0.054, 22.323], [8.447, 9.069, 20.249], [6.349, 3.934, 20.576], [2.501, 3.754, 18.706], [3.196, 9.366, 20.081], [7.659, 3.99, 19.04], [10.221, 6.825, 22.204], [4.137, 8.992, 21.793], [6.659, 3.862, 17.101], [6.466, 0.534, 16.759], [4.595, 3.712, 22.638], [5.455, 0.073, 22.284], [7.982, 3.352, 21.622], [0.075, 8.988, 16.626], [10.268, 7.265, 18.658], [9.196, 5.407, 18.446], [5.467, 0.458, 18.666], [9.349, 1.857, 21.5], [4.167, 4.867, 14.044], [0.17, 0.407, 22.111], [5.265, 9.482, 16.503], [5.814, 0.613, 13.302], [6.791, 0.172, 20.658], [1.239, 7.256, 17.015], [8.173, 10.138, 17.453], [2.841, 7.405, 22.019], [1.651, 0.276, 20.59], [5.082, 5.21, 16.559], [1.257, 6.882, 20.812], [5.762, 8.826, 20.39], [0.285, 1.987, 20.034], [0.039, 5.153, 20.174], [0.799, 8.851, 20.927], [7.023, 0.432, 14.799], [1.225, 7.231, 14.847], [9.079, 5.147, 15.57], [1.58, 6.647, 11.017], [7.444, 5.851, 13.017], [4.052, 3.493, 12.37], [5.767, 7.643, 16.205], [9.172, 10.41, 15.681], [2.76, 5.949, 14.635], [1.372, 5.338, 13.173], [6.691, 4.203, 14.895], [2.541, 5.55, 16.625], [4.306, 4.98, 9.753], [9.354, 6.054, 14.022]]}, "structure_after_r2SCAN": {"cell_angstrom": [10.5, 10.5, 28.0], "elements": "O O O Si O O Si Si O O O O O O Si O O Si Si O O O Si O O Si Si Si Si O O O Si Si O O O O O O O O O Si O Si O O O O O O Si Si Si O Si O Si O Si O O Si O Si Si O O O O O O O Hf Hf O O O Hf O O O Hf O Hf Hf O O O O Hf O Hf O O Hf O Hf O Hf O O Hf O Hf O O O O O O Hf O O O O Hf Hf Hf O O O O O Hf O Hf O O O Hf Hf Hf O O Hf O Hf O O O O O O Li Li Ca Ca Li Li Li O O O Li O", "tags": "0101010001001100011110011111000000101000011100110011001110000000111100112121111221111222211111112111122221221222211122112221111212112112212211211111111111111", "positions_angstrom": [[1.491, 1.993, 8.892], [3.633, 1.036, 13.012], [9.067, 2.102, 5.386], [-0.016, 6.676, 13.58], [9.126, 8.83, 7.543], [7.826, 7.951, 11.281], [10.117, 4.784, 8.267], [3.852, 3.66, 6.555], [1.049, 8.034, 7.61], [2.834, 7.577, 10.35], [8.272, 7.332, 5.543], [5.706, 0.946, 8.113], [7.035, 2.221, 9.714], [0.367, 10.088, 9.226], [5.2, 6.271, 7.169], [8.322, 10.027, 5.348], [3.523, 3.583, 8.115], [0.118, 0.484, 10.582], [0.692, 3.887, 13.403], [10.206, 3.347, 12.286], [6.108, 9.699, 12.092], [2.605, 4.09, 5.642], [10.39, 8.672, 8.546], [1.31, 0.777, 11.676], [0.049, 3.922, 14.849], [6.626, 3.18, 10.946], [6.632, 9.007, 10.759], [9.539, 3.34, 10.856], [1.323, 4.971, 6.017], [8.034, 4.657, 5.74], [4.728, 7.453, 6.163], [4.507, 6.543, 8.617], [7.152, 0.854, 8.864], [3.943, 8.838, 6.459], [-0.053, 7.603, 12.226], [4.949, 4.838, 6.465], [10.147, 4.504, 9.854], [9.481, 3.463, 7.563], [6.614, 1.457, 5.667], [8.233, 0.871, 7.645], [0.058, 4.29, 5.277], [7.366, 10.054, 9.764], [1.93, 2.828, 13.293], [3.949, 7.939, 9.33], [1.112, 4.947, 7.645], [1.286, 8.006, 5.998], [9.676, 1.812, 10.336], [2.736, 3.969, 10.524], [4.82, 10.1, 6.032], [6.773, 6.34, 7.43], [8.055, 3.904, 11.245], [9.965, 7.736, 9.788], [9.26, 3.594, 5.946], [5.319, 1.043, 6.522], [2.442, 3.136, 9.225], [2.126, 9.088, 16.908], [2.003, 1.158, 13.127], [9.29, 6.03, 7.628], [9.034, 8.709, 5.919], [0.013, 8.662, 5.269], [8.076, 6.075, 6.546], [2.578, 8.879, 5.609], [1.52, 6.485, 5.52], [8.101, 0.973, 6.022], [5.389, 8.387, 9.994], [9.445, 8.341, 11.208], [5.029, 5.592, 14.707], [9.613, 9.928, 11.4], [3.565, 8.89, 8.038], [4.25, 2.17, 6.126], [1.429, 0.41, 14.414], [6.104, 2.224, 12.167], [6.33, 5.684, 21.805], [4.78, 2.402, 16.314], [3.618, 5.921, 21.905], [3.766, 9.478, 18.093], [9.898, 1.393, 16.288], [2.3, 0.83, 18.184], [10.058, 5.866, 16.656], [3.735, 2.018, 21.944], [7.642, 0.569, 21.947], [4.657, 4.016, 18.374], [9.704, 3.793, 17.859], [9.053, 9.315, 18.257], [5.567, 4.367, 10.89], [6.4, 7.611, 21.118], [0.836, 3.877, 20.336], [4.696, 7.634, 22.338], [9.916, 3.801, 21.924], [7.446, 5.674, 16.697], [4.397, 7.601, 17.921], [0.835, 4.184, 16.684], [5.681, 7.008, 14.304], [1.098, 0.387, 16.426], [7.755, 1.568, 19.586], [1.989, 2.497, 16.341], [8.992, 9.391, 21.74], [1.784, 6.892, 18.776], [3.481, 5.873, 18.074], [7.352, 2.463, 16.818], [8.947, 1.945, 17.94], [7.459, 8.369, 22.511], [7.745, 6.494, 19.974], [8.608, 5.421, 21.498], [5.125, 2.268, 20.511], [3.398, 2.445, 17.775], [2.149, 2.427, 20.863], [4.328, 5.708, 20.09], [-0.187, 10.719, 18.607], [1.764, 5.333, 21.342], [2.413, 0.31, 22.104], [7.917, 9.324, 20.03], [5.82, 4.189, 20.356], [2.006, 3.999, 18.521], [2.667, 9.609, 19.862], [7.12, 4.28, 18.803], [9.691, 7.081, 21.984], [3.608, 9.248, 21.574], [6.177, 4.106, 16.864], [6.016, 0.78, 16.598], [4.065, 3.968, 22.419], [4.926, 0.328, 22.064], [7.453, 3.608, 21.403], [-0.411, 9.196, 16.446], [9.779, 7.498, 18.491], [8.684, 5.647, 18.228], [5.021, 0.692, 18.48], [8.82, 2.113, 21.281], [3.749, 5.252, 13.802], [-0.36, 0.663, 21.892], [4.756, 9.779, 16.281], [5.588, 0.653, 13.203], [6.262, 0.428, 20.439], [0.78, 7.496, 16.861], [7.709, 10.392, 17.309], [2.311, 7.661, 21.8], [1.122, 0.531, 20.371], [4.662, 5.514, 16.318], [0.728, 7.138, 20.593], [5.233, 9.082, 20.171], [-0.239, 2.231, 19.814], [-0.494, 5.396, 19.949], [0.27, 9.107, 20.707], [6.764, 0.548, 14.705], [0.831, 7.364, 14.74], [8.749, 5.266, 15.358], [1.581, 6.673, 11.229], [7.074, 5.966, 12.814], [3.97, 3.575, 12.444], [5.267, 7.951, 15.962], [8.692, 10.57, 15.492], [2.368, 6.188, 14.55], [1.041, 5.457, 13.016], [6.183, 4.425, 14.587], [2.11, 5.773, 16.46], [4.206, 5.078, 9.84], [9.004, 6.158, 13.786]]}, "run_times": ["melt and quench of 2 cells with the learned potential PET-MAD, 64 runs (157 atoms): 1,968 to 5,883 s each on 4 vCPUs (AMD EPYC, Intel Xeon).", "r²SCAN relaxation, 127 runs (157 atoms): 94 to 970 s each on 16 vCPUs (AMD EPYC, Intel Xeon).", "HSE06 single point, 4 runs (157 atoms): 369 to 795 s each on 16 vCPUs (AMD EPYC, Intel Xeon)."]}